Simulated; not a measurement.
{"formula": "Pb5Zr4TiO15", "space_group": "Cm", "property": "point defect", "of": {"defect": "N on O's site", "site": ["O", "2a", 0.4, 0, 0.421]}, "method": {"name": "HSE06 supercell at one k-point, with the atoms held where r²SCAN left them after a search in PBEsol, and corrected for its size", "program": "VASP 6.6.1, with our DFT code for the band gap and the permittivities, and pydefect 0.10.1 for the correction", "known_error": "Only two deep acceptors' levels were checked, which were 0.06 and 0.13 eV deeper than measured."}, "notes": ["Each charge's spin was chosen at a k-point that splits degenerate levels, and in PBEsol unless another came close there, so a higher one may be the true one. Only the nearest neighbours are listed, so longer bonds may be left out.", "In such a compound of Pb and Ti, HSE06's gap may be too wide as well as too narrow, and the levels' depths err with it.", "The remaining notes are on the crystal's structure and ground state.", "In a wide-gap oxide of Ti, V, Nb, Ta, Mo or W, the gap in r²SCAN is typically 0 to 15% below the measured edge of absorption, by our tests.", "With spin–orbit coupling a gap in r²SCAN is usually too narrow, so it needn't be nearer the real one than the gap without."], "caution": "Some of these results are doubtful; see the notes after them.", "structure": {"cell": {"a": 5.959, "b": 5.865, "c": 20.567, "beta": 90.74}, "sites": [["Pb", "2a", 0, 0, 0], ["Pb", "2a", 0.0004, 0, 0.204], ["Pb", "2a", -0.0019, 0, 0.7963], ["Pb", "2a", -0.0017, 0, 0.408], ["Pb", "2a", 0.9945, 0, 0.5936], ["Zr", "2a", 0.4425, 0, 0.704], ["Zr", "2a", 0.4457, 0, 0.315], ["Zr", "2a", 0.4443, 0, 0.9077], ["Zr", "2a", 0.4455, 0, 0.1115], ["Ti", "2a", 0.468, 0, 0.5099], ["O", "2a", 0.3956, 0, 0.6049], ["O", "2a", 0.4003, 0, 0.0126], ["O", "2a", 0.4, 0, 0.421], ["O", "2a", 0.3993, 0, 0.8088], ["O", "2a", 0.402, 0, 0.2165], ["O", "4b", 0.1554, 0.2525, 0.5147], ["O", "4b", 0.1613, 0.2368, 0.7122], ["O", "4b", 0.1637, 0.2364, 0.1196], ["O", "4b", 0.1655, 0.2375, 0.3231], ["O", "4b", 0.1624, 0.2363, 0.9157]], "relaxed_in": "r²SCAN", "starting_structure": "a calculated one from the Materials Project"}, "values": {"host_band_gap_eV": 3.99, "stable_charges": null, "transition_levels": [{"charges": "+3/+2", "above_valence_band_eV": 1.21, "below_conduction_band_eV": 2.78}, {"charges": "+2/-1", "above_valence_band_eV": null, "below_conduction_band_eV": null}]}, "ground_state": {"method": "r²SCAN", "program": "our DFT code", "energy_above_hull_meV_per_atom": 34, "magnetic_order": "none"}, "notes_on_the_results": {"notes": ["Charges from +3 to −1 were calculated, in a supercell of 125 atoms whose images lie 9.3 Å apart. There, at one mean-value k-point, away from Γ, VASP relaxed 20 defect structures with PBEsol, and then, with r²SCAN, the best at each charge that the defect held. A relaxation stops, often at its first step in the second functional, once it is predicted to gain under 4 meV more in the first or 8 meV in the second, and that gain is counted. One that runs out of steps may have up to 50 meV left. The size correction (after Kumagai and Oba) uses a static permittivity of 22 to 62 by axis. Of three sites it is on the one that is lowest at a charge of −1, by 0.06 and 0.17 eV in PBEsol. Its other charges were started only there, and on another site its levels may differ. Of the ten sites that O has, only three were calculated.", "VASP then ran HSE06 on five of the defect's structures and on the perfect cell, with the atoms held. Those are the states that were stable in r²SCAN or might become so, and the hybrid hasn't tested any other charge. The valence-band top is the perfect cell's highest level, moved by r²SCAN's step from its k-point to the true top, and the gap of 4.0 eV is HSE06's by our DFT code. These values leave out spin–orbit coupling, which narrows the ground state's gap by 0.20 eV.", "The study in r²SCAN has these doubts. The closed shell at a charge of +1 came out unstable beside a stable open one, from whose structure it wasn't started. So a lower form or spin of it may have been missed, and its energy and levels aren't settled. The hybrid ran only on its structures, so a level beside a charge of +1 isn't settled here either.", "As the Fermi level rises through the gap, the defect's charge seems to go from +3 to +2, then −1. (+3/+2) lies 1.21 eV above the valence-band top and 2.78 eV below the conduction-band bottom. (+2/−1) isn't settled, and came out 1.29 eV above the valence-band top and 2.71 eV below the conduction-band bottom. It takes more than one electron at once (negative U), and there the charge +1 lies 0.51 eV higher and 0 lies 0.07 eV higher.", "Counting from the valence-band top, the study from r²SCAN's energies, in the same gap, has (+3/+2) at 1.17 eV; (+2/0) at 1.21 eV; (0/−1) at 1.24 eV. Not all of that study's levels are settled.", "At a charge of −1, it has 1 Ti at 1.87 Å and 1 Zr at 2.17 Å, where O had 1 Ti at 1.87 Å and 1 Zr at 2.20 Å. At a charge of +2, with one unpaired electron and 85% of the atoms' spin on one N and one O, it has 1 O at 1.37 Å and 1 Zr at 2.24 Å, where O had 1 Ti at 1.87 Å and 1 Zr at 2.20 Å (of which 1 Ti is now 2.08 Å away), and one O atom has moved 1.5 Å towards the defect's site. At a charge of +3, with two unpaired electrons and 88% of the atoms' spin on one N and one O, it has 1 O at 1.27 Å, where O had 1 Ti at 1.87 Å and 1 Zr at 2.20 Å (of which 1 Zr is now 2.43 Å away and 1 Ti is now 2.17 Å away), and lies 0.3 Å off the site, and one O atom has moved 1.4 Å towards the defect's site.", "At a charge of +3, HSE06 leaves a force of 1.1 eV/Å, net of any in the perfect cell, on an atom, so that state might gain up to some tenths of an eV by relaxing."]}, "run_times": {"this_property": ["Our DFT code, r²SCAN single point (25 atoms, 32 k-points): 38 s on 4 vCPUs (Intel Xeon Platinum 8259CL).", "Our DFT code, HSE06 single point with band energies (25 atoms, 25 k-points, bands at 4 k-points): 3.2 min on 16 vCPUs (AMD EPYC).", "Our DFT code, r²SCAN single point with band energies (25 atoms, 50 k-points, bands at 4 k-points): 32 s on 4 vCPUs (Intel Xeon 6975P-C).", "Our DFT code, r²SCAN DFPT Γ-point phonons, permittivity and Born charges with their ground state (25 atoms, 32 k-points, further k-points of its own for the field's response): 6.8 min on 4 vCPUs (Intel Xeon 6975P-C).", "pydefect, finite-size charge corrections, 25 runs: 2 to 4 s each on 4 vCPUs (AMD EPYC), summing to 84 s.", "Its runs, timed or not, include those on the perfect crystal, and the semilocal search for the defect's structures."]}}